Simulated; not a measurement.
{"formula": "SrCrO4", "space_group": "P2_1/c", "property": "the band gap in the modified Becke–Johnson potential, a semilocal stand-in for a hybrid", "method": {"name": "the mBJ potential, starting from the crystal as relaxed in r²SCAN", "program": "VASP 6.6.1", "run_in": "mBJ", "in_general": "Tran and Blaha's potential (2009) is made for gaps. It is self-consistent on the ground state's structure and magnetic order, without spin–orbit coupling. In our tests against measured gaps, it erred by 0.2 eV without bias for 29 common s–p semiconductors, where r²SCAN was 0.55 too low. mBJ averaged 0.7 too low for wide-gap insulators, 0.4 for empty d shells and 1.3 for copper(I). Open d shells can be far off. VASP gives the potential and its levels, and our own scripts find the band edges.", "caveats": ["The authors of mBJ fitted its two parameters to the measured band gaps of 23 solids, and this crystal may have been among them."]}, "structure": {"cell": {"a": 6.734, "b": 7.392, "c": 8.595, "beta": 126.57}, "sites": [["Sr", "4e", 0.1709, 0.1578, 0.2731], ["Cr", "4e", 0.3119, 0.6652, 0.1971], ["O", "4e", 0.1199, 0.6618, 0.6197], ["O", "4e", 0.2003, 0.5046, 0.2568], ["O", "4e", 0.33, 0.6019, 0.0238], ["O", "4e", 0.4071, 0.2202, 0.1217]], "relaxed_in": "r²SCAN", "starting_structure": "a measured one from the Crystallography Open Database"}, "values": {"band_gap_in_mBJ_in_eV": 3.39, "excess_of_the_least_direct_gap_over_the_band_gap_in_mBJ_in_eV": 0.01}, "notes_on_the_results": {"notes": ["Band gap in mBJ, by VASP, on the structure that r²SCAN gave: 3.39 eV, indirect, from the zone-boundary point k = (0.5, 0, 0) to a point near k = (0.2, 0, −0.6). The least direct gap is 3.40 eV, at a point near k = (0.43, 0, 0.13). Here k is in the reciprocal axes of the conventional cell.", "The potential's strength c, which follows from the cell's mean of |∇ρ|/ρ, is 1.45. Becke and Johnson's own potential has c = 1.", "Band gap in r²SCAN itself, by our DFT code in the ground state: 3.12 eV, indirect, from the zone-boundary point k = (0.5, 0, 0) to a point near k = (0.1, 0.17, 0.13)."]}, "run_times": {"this_calculation": ["VASP, mBJ ground state and band-edge search (24 atoms, 36 k-points): 20 min on 16 vCPUs (AMD EPYC)."]}}